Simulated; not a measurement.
{"formula": "LiZnPO4", "space_group": "Cc", "property": "the electronic and static permittivities, Born charges and optical vibrations at Γ", "method": {"name": "the dielectric response, starting from the crystal as relaxed in r²SCAN+D4", "program": "our DFT code", "run_in": "r²SCAN+D4", "as_run": ["Our DFT code calculated the response to a field by perturbation theory in r²SCAN, and the vibrations at Γ from displacements in r²SCAN+D4, for the relaxed crystal."], "by_quantity": ["birefringence: r²SCAN, of the electrons alone, at long wavelengths; in size", "electronic permittivity: r²SCAN", "refractive index: r²SCAN, of the electrons alone, at long wavelengths"], "in_general": "Perturbation theory gives the electronic permittivity and, except in most magnets, the Born charges. Where it can't take the ground state's functional, another stands in. Harmonic vibrations give the ions' part. Against measurements, r²SCAN's electronic permittivity was typically 5% off (HSE06's 2%), at worst 31% high or 66% low, and the top frequency 3%. Across 120 crystals, r²SCAN's static permittivity was typically 4% off below 20, and 21% above. Our DFT code gives the electrons' response and force constants. A repeat uses VASP. Our own scripts take slopes where runs give only forces or Berry phases, impose symmetry and sum rules, find the modes, and apply Gonze and Lee's formulas."}, "notes": ["Our DFT code calculated the response to a field by perturbation theory in r²SCAN, and the vibrations at Γ from displacements in r²SCAN+D4, for the relaxed crystal."], "structure": {"cell": {"a": 17.171, "b": 9.687, "c": 16.977, "beta": 111.11}, "sites": [["Li", "4a", 0, 0.035, 0], ["Li", "4a", 0.0271, 0.4355, 0.4983], ["Li", "4a", 0.0361, 0.3215, 0.7478], ["Li", "4a", 0.0676, 0.2097, 0.249], ["Li", "4a", 0.2465, 0.2882, 0.9987], ["Li", "4a", 0.2806, 0.1895, 0.4985], ["Li", "4a", 0.2866, 0.0723, 0.7483], ["Li", "4a", 0.3169, 0.4589, 0.2492], ["Zn", "4a", 0.1209, 0.2113, 0.6232], ["Zn", "4a", 0.1533, 0.3194, 0.1234], ["Zn", "4a", 0.1619, 0.4345, 0.3727], ["Zn", "4a", 0.1878, 0.0364, 0.8723], ["Zn", "4a", 0.3714, 0.038, 0.1227], ["Zn", "4a", 0.4027, 0.4278, 0.6237], ["Zn", "4a", 0.4096, 0.3127, 0.8727], ["Zn", "4a", 0.4408, 0.2117, 0.3728], ["P", "4a", 0.1885, 0.0341, 0.0607], ["P", "4a", 0.2168, 0.4345, 0.5623], ["P", "4a", 0.2207, 0.3145, 0.8097], ["P", "4a", 0.2517, 0.2141, 0.3113], ["P", "4a", 0.4364, 0.2852, 0.0604], ["P", "4a", 0.4684, 0.1849, 0.5623], ["P", "4a", 0.4725, 0.0651, 0.8093], ["P", "4a", 0.4998, 0.4658, 0.3113], ["O", "4a", 0.0133, 0.1907, 0.825], ["O", "4a", 0.015, 0.2477, 0.6382], ["O", "4a", 0.0443, 0.41, 0.0783], ["O", "4a", 0.0516, 0.3477, 0.3254], ["O", "4a", 0.0771, 0.0271, 0.2987], ["O", "4a", 0.1115, 0.029, 0.5728], ["O", "4a", 0.1379, 0.3471, 0.5469], ["O", "4a", 0.1459, 0.4125, 0.7922], ["O", "4a", 0.1725, 0.2481, 0.2346], ["O", "4a", 0.1739, 0.1901, 0.0452], ["O", "4a", 0.2018, 0.4756, 0.9831], ["O", "4a", 0.2057, 0.0306, 0.4856], ["O", "4a", 0.2057, 0.2162, 0.7344], ["O", "4a", 0.2312, 0.2236, 0.8876], ["O", "4a", 0.2342, 0.4679, 0.1383], ["O", "4a", 0.239, 0.2789, 0.389], ["O", "4a", 0.2629, 0.0574, 0.3254], ["O", "4a", 0.2664, 0.0051, 0.1401], ["O", "4a", 0.293, 0.3398, 0.5784], ["O", "4a", 0.3002, 0.4011, 0.8263], ["O", "4a", 0.3292, 0.2729, 0.298], ["O", "4a", 0.3596, 0.2227, 0.0731], ["O", "4a", 0.3893, 0.0973, 0.5458], ["O", "4a", 0.3971, 0.1618, 0.7921], ["O", "4a", 0.4209, 0.5024, 0.7338], ["O", "4a", 0.424, 0.442, 0.0463], ["O", "4a", 0.4505, 0.2233, 0.9828], ["O", "4a", 0.4566, 0.0336, 0.2341], ["O", "4a", 0.4558, 0.2786, 0.4853], ["O", "4a", 0.4852, 0.0246, 0.3883], ["O", "4a", 0.4849, 0.4708, 0.8881], ["O", "4a", 0.4842, 0.2801, 0.6393]], "relaxed_in": "r²SCAN+D4", "starting_structure": "a measured one from the Crystallography Open Database"}, "values": {"electronic_permittivity": "2.58 (in r²SCAN)", "static_permittivity": 5.6, "refractive_index": "1.606 (in r²SCAN)", "birefringence": "0.011 (in r²SCAN)", "lowest_optical_vibration_at_Γ_in_cm⁻¹": 48, "highest_vibration_at_Γ_without_the_longitudinal_shift_in_cm⁻¹": 1135, "highest_vibration_at_Γ_with_the_longitudinal_shift_in_cm⁻¹": 1146}, "notes_on_the_results": {"notes": ["Electronic permittivity ε∞, with the ions held: 2.58 along b, and from 2.56 to 2.60 in the plane of a and c, with a mean of 2.58. Well below the gap and above the vibrations, the mean gives a refractive index of 1.606, and the birefringence is 0.011.", "Born charges in e, as means over directions, with their range over an element's sites: Li +1.06 to +1.07, Zn +2.10 to +2.12, P +3.31 to +3.33, O −1.65 to −1.59.", "Static permittivity, with the ions free and the cell held: 5.67 along b, and from 5.34 to 5.85 in the plane of a and c, with a mean of 5.62. Of the 3.04 that the ions add to the mean, 0.16 comes from the vibration at 207 cm⁻¹ (kinetic energy 50% O and 38% Zn). The lowest vibration that adds 0.1 or more is at 164 cm⁻¹ (68% O and 21% Zn), and adds 0.12. The polar vibrations' mean frequency, weighted by what each adds and taken over inverse squares, is 238 cm⁻¹. That leaves out those under 95 cm⁻¹, which together add only 0.10.", "Optical vibrations at Γ, without the longitudinal shift, run from 48 to 1135 cm⁻¹, and number 333. The lowest one's kinetic energy is 44% Zn, 35% O and 18% P, and the highest one's 57% O and 43% P. With the field that a long polar wave brings, the highest frequency in any direction is 1146 cm⁻¹."]}, "run_times": {"this_calculation": ["Our DFT code, r²SCAN+D4 finite-difference Γ-point phonons with their ground state (112 atoms, 15 k-points): 2.5 h on 16 vCPUs (AMD EPYC).", "Our DFT code, r²SCAN DFPT permittivity and Born charges with their ground state (112 atoms, 15 k-points, further k-points of its own for the field's response): 4.8 min on 16 vCPUs (AMD EPYC).", "Together these used 42 vCPU-hours."]}}